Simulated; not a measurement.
{"formula": "Cu2ZnSnSe4", "space_group": "I-42m", "property": "lattice thermal conductivity", "of": {"temperature_K": 300}, "method": {"name": "the phonons' Boltzmann equation with three-phonon, four-phonon and isotope scattering but none by electrons, and wave-like tunnelling between branches, on forces from r²SCAN", "program": "The DFT code, phono3py 4.13 and FourPhonon 1.3, with our own scripts for the force constants", "known_error": "In our test of r²SCAN near 300 K on 44 crystals that are bonded in three dimensions, it lay typically 13% above single crystals' measured values and 50% above polycrystals', and one in ten was off by a factor of 2. None of those was a metal or a magnet, or held hydrogen."}, "notes": ["The crystal is taken as perfectly ordered, and any mixing of its elements on one kind of site, as in a solid solution, would usually lower the conductivity, and greatly if their masses differ widely.", "The conductivity is a mean over directions, for the perfect lattice as it is at 0 K, whether or not that survives to this temperature.", "The force constants were fitted to the forces in 140 randomly displaced supercells, without the long-range forces of Born charges, which need a gap.", "In r²SCAN the crystal has no gap, or one of under 0.1 eV. Heat that electrons carry, which is most of a good metal's, is left out, and so is their scattering of phonons. In our test, InAs, InSb and black phosphorus, whose calculated gaps are under 0.1 eV, came within 13% of their measured conductivities. Cu, TiC and θ-TaN came within 15% of the lattice's part in published calculations that have that scattering, but W was 4 times as high. Al was about 2 to 3.5 times as high as published even without it. TiN, HfN, TaC and NbC, which were checked for their high values, were 4 to 9 times as high as published lattice parts.", "The strongest bonds set the cubic forces' share, which says little of a loosely held atom.", "The carriers' medians are weighted by the heat that each mode carries, and that of the free path needn't be the product of the other two. These medians follow whichever modes still carry the heat, so more scattering can raise them.", "Branches are counted from the lowest at each wavevector.", "The phonons' mesh has 1,210 wavevectors, and a listed mode's share of the heat is that of all its equivalent wavevectors together. The modes nearest Γ also stand for the longer waves that the mesh misses, so their shares, and those of the lowest frequencies, depend on the mesh. The four-phonon rates are sampled at random, so the lifetime and share of a mode that is scattered mostly that way can be far off.", "Tunnelling between branches is in the conductivity, and is left out of the shares of the heat and of the medians. Tunnelling isn't calculated again for any figure in grains, with one isotope or without four-phonon scattering.", "The grains' walls are taken to scatter every phonon.", "The heat capacity and the diffusivity too are the vibrations' alone.", "The supercells' electrons are smeared by 0.2 eV, which weakens any anomaly that comes from the Fermi surface.", "Wavevectors q are in the reciprocal axes of the conventional cell.", "The values leave out spin–orbit coupling.", "The remaining notes are on the crystal's structure and ground state.", "r²SCAN puts Cu's and Ag's filled d levels too high, so such a compound's gap is typically 0.6 to 1.1 eV too narrow, and can close."], "values": {"conductivity_W_per_m_K": 7.3, "conductivity_by_axis_W_per_m_K": {"a": 7.5, "b": 7.5, "c": 6.8}, "isotopically_pure_conductivity_W_per_m_K": 7.3, "conductivity_in_100_nm_grains_W_per_m_K": 3.1, "lattice_thermal_diffusivity_mm2_per_s": 4.3, "isochoric_heat_capacity_MJ_per_m3_K": 1.71, "heat_carriers": {"median_free_path_nm": 200, "median_speed_km_per_s": 2.2, "median_lifetime_ps": 100, "percent_of_heat_capacity_that_carries_half_the_heat": 0.55}, "frequency_below_which_heat_is_carried_cm-1": {"50%": 28, "90%": 75}, "percent_of_heat_by_frequency_cm-1": {"0 to 20": 22, "20 to 30": 32, "30 to 40": 15, "40 to 50": 10, "50 to 60": 5, "60 to 70": 4, "70 to 80": 3, "80 to 90": 2, "90 to 100": 3, "over 100": 3}, "percent_of_heat_by_branch": {"1": 35, "2": 25, "3": 23, "4": 1, "5": 2, "6": 3, "7 to 24": 11}, "modes_that_carry_the_most_heat": [{"branch": 3, "at": "q = (1/11, 0, 0)", "equivalent_wavevectors": 4, "frequency_cm-1": 21, "speed_km_per_s": 3.9, "lifetime_ps": 290, "percent_of_heat": 7.9}, {"branch": 3, "at": "q = (0, 0, 1/5)", "equivalent_wavevectors": 2, "frequency_cm-1": 23, "speed_km_per_s": 3.9, "lifetime_ps": 240, "percent_of_heat": 3.8}, {"branch": 2, "at": "q = (1/11, 0, 0)", "equivalent_wavevectors": 4, "frequency_cm-1": 14, "speed_km_per_s": 2.5, "lifetime_ps": 320, "percent_of_heat": 3.7}, {"branch": 1, "at": "q = (1/11, 0, 1/5)", "equivalent_wavevectors": 8, "frequency_cm-1": 13, "speed_km_per_s": 1.7, "lifetime_ps": 370, "percent_of_heat": 3.5}, {"branch": 1, "at": "q = (1/11, 0, 0)", "equivalent_wavevectors": 4, "frequency_cm-1": 13, "speed_km_per_s": 2.4, "lifetime_ps": 250, "percent_of_heat": 2.8}, {"branch": 3, "at": "q = (1/11, 0, 1/5)", "equivalent_wavevectors": 8, "frequency_cm-1": 34, "speed_km_per_s": 4.1, "lifetime_ps": 49, "percent_of_heat": 2.7}, {"branch": 2, "at": "q = (1/11, 0, 1/5)", "equivalent_wavevectors": 8, "frequency_cm-1": 20, "speed_km_per_s": 2.4, "lifetime_ps": 140, "percent_of_heat": 2.7}, {"branch": 1, "at": "q = (2/11, 1/11, 1/5)", "equivalent_wavevectors": 16, "frequency_cm-1": 25, "speed_km_per_s": 1.9, "lifetime_ps": 130, "percent_of_heat": 2.4}], "heat_capacity_weighted_anharmonic_linewidth_percent_of_frequency": 2.8, "cubic_forces_at_classical_thermal_displacements_percent_of_harmonic": 22, "four_phonon_percent_of_heat_carrying_phonons_scattering": 16, "tunnelling_percent_of_conductivity": 2}, "measured": ["Measured: thermal conductivity 3.2 W/(m K) (stannite, 298 K)."], "structure": {"cell": {"a": 5.69, "c": 11.417}, "sites": [["Cu", "4d", 0, 0.5, 0.25], ["Zn", "2a", 0, 0, 0], ["Sn", "2b", 0, 0, 0.5], ["Se", "8i", 0.2411, 0.2411, 0.1342]], "relaxed_in": "r²SCAN", "starting_structure": "a calculated one from the Materials Project"}, "ground_state": {"method": "r²SCAN", "program": "dft", "energy_above_hull_meV_per_atom": 9, "magnetic_order": "none"}, "notes_on_the_results": {"notes": ["The conductivity would be 20% higher without four-phonon scattering, and 1% lower in the relaxation-time approximation.", "Our own correction for the longest sound waves, which phono3py's mesh samples poorly, gives 15% of the conductivity.", "A separate calculation of its harmonic spectrum, by frozen waves, found no imaginary mode at its own wavevectors."]}, "run_times": {"this_property": ["Drawing of randomly displaced supercells: 1 s on 4 vCPUs (AMD EPYC).", "r²SCAN single point, 144 runs: from 12 s (24 atoms, 32 k-points) to 72 s (40 atoms, 60 k-points) on 16 vCPUs (AMD EPYC), summing to 69 min.", "phono3py and FourPhonon, phonon Boltzmann transport with three-phonon scattering and randomly sampled four-phonon processes, after a fit of force constants to given forces (8 atoms, 1,210 three-phonon q-points): 2.8 min on 16 vCPUs (AMD EPYC).", "Together these used 19 vCPU-hours."]}}